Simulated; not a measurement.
{"property": "charge levels of a point defect", "host": "anatase TiO₂", "formula": "TiO2", "space_group": "I4_1/amd", "defect": "a vacancy of O", "symbol": "v_O", "method": "The defects' values and the gaps are calculated by DFT, and not measured. The main ones are the hybrid HSE06's, with r²SCAN's beside them where those were obtained. The program is the DFT code, a plane-wave PAW code, at 420 eV, with one mean-value k-point in each supercell. In every functional the cell is held at r²SCAN's lattice, and the host's sites and the distances between them are r²SCAN's. At each charge r²SCAN relaxed many starts in the small cell (sites, bonds made or broken, spins and random moves), and the best of those in the main cell. HSE06 then relaxed the best few at the charges that might be stable, with further starts where a carrier might settle on one atom. Charged cells have Kumagai and Oba's correction (Phys. Rev. B 89, 195205), by our own code, with the static permittivity. Band edges are the perfect crystal's in the same functional, a hybrid's from a coarse mesh plus r²SCAN's change to a fine one, and they aren't shifted to the measured gap. As a check of the size, r²SCAN's lowest structures were relaxed again in the large cell. There is no spin–orbit coupling, dispersion term or vibrational energy. Each run's spin is collinear and fixed. Open shells with no net spin were tried only on dangling bonds in a covalent crystal, or where some moments had turned over by themselves. Holes on separate anions were mostly tried only with parallel spins, so their net spin is undecided.", "known_error": "Against 60 measured levels of pairs, most of them in Si and none a deep one in an oxide, this method's HSE06 missed by 0.09 eV on average and by at most 0.42, so close levels or spins may be in the wrong order, and 14 of the 60 came out metastable or at or beyond a band's edge. Against 18 measured binding energies HSE06 missed by 0.21 eV on average and by at most 0.74, nearly always binding too strongly. Other functionals' values weren't checked against measurements. Levels in wide-gap oxides and nitrides are probably less sure, since they move with the share of exact exchange. The large cell moved about 95% of r²SCAN's levels and bindings by 0.09 eV or less, though it tends to move a layered host's further. Searching 61 defects again, with three times the random moves, found a lower state in HSE06 for 5 of them, by 0.2 to 0.5 eV, and at 7 of 183 stable charges.", "definitions": "Each charge has the lowest sites, shape and spin that were found for it, so a level may join states on unlike sites. Levels are thermodynamic. Stable charges, structures and unlabelled values are HSE06's. A level at or just beyond an edge is of a localised state, and may lie inside the real gap, above all where HSE06's is too narrow. Another functional's values are for the same charges, from its own valence band, and may lie outside its own gap. They're left out where no such state was obtained in it, or its lowest isn't counted. A state isn't counted if a carrier has over 30% of its weight spread on the far half of the atoms, so shallow, hydrogen-like levels are missing, and such a donor or acceptor shows as charged across the gap. Nor is one in which the host breaks down at an extreme charge, by joining its anions with more holes than the parts bring or by further atoms leaving their sites, though most that have a milder charge's shape do count, as do most pairs with v_O at +2. Such states weren't searched in full. A state's energy is its cell's less the perfect cell's, with its electrons exchanged at the valence band's top and no reservoir for its atoms. Its nearest atoms are in Å from its middle. An atom's moment is the spin in its share of the cell, which can be a neighbour's dangling bond's. A small v is a vacancy.", "band_gap_eV": {"HSE06": 3.65, "r2SCAN": 2.53}, "stable_charges_in_HSE06": [2], "charge_transition_levels": [], "states": [{"method": "HSE06", "charge": 2, "stable_for_fermi_levels_eV": [0.0, 3.65], "net_spin_μB": 0, "structure": "One O lies between the sites, with 2 Ti at 1.79 Å. A 3-fold site of O is empty, 1.27 Å from the O. A 3-fold site of O is empty, 1.19 Å from the O. The two empty sites are 2.46 Å apart.", "energy_eV": {"HSE06": 561.959}, "of_which_Kumagai_Oba_correction_eV": 0.019, "nearest_atoms": ["O 0.00 0.02 -0.02", "Ti 0.00 1.17 1.35", "Ti 0.00 -1.19 -1.34", "Ti -0.01 3.13 -1.29", "Ti 0.01 -3.15 1.31", "O -0.01 -2.85 -0.61", "O 0.01 2.84 0.63"]}, {"method": "HSE06", "charge": 1, "stable_for_fermi_levels_eV": null, "net_spin_μB": 1, "structure": "A 3-fold site of O is empty. Of the host's other atoms, these have drawn apart: O–Ti from 1.93 to 2.94 Å. Its largest moments, in μB, are 0.86 on Ti.", "energy_eV": {"HSE06": 565.781}, "of_which_Kumagai_Oba_correction_eV": -0.005}, {"method": "HSE06", "charge": 0, "stable_for_fermi_levels_eV": null, "net_spin_μB": 2, "structure": "A 3-fold site of O is empty. Its largest moments, in μB, are 0.81 on Ti and 0.80 on Ti.", "energy_eV": {"HSE06": 569.666}, "of_which_Kumagai_Oba_correction_eV": 0}], "search": {"charges_tried": [-2, -1, 0, 1, 2], "r2SCAN_relaxations_in_the_small_cell": 218, "r2SCAN_relaxations_in_the_main_cell": 18, "HSE06_relaxations": 13}, "host_crystal": {"lattice": "relaxed in r²SCAN", "primitive_cell_Å": ["-3.7778 0.0000 0.0000", "0.0000 -3.7778 0.0000", "1.8889 1.8889 4.7916"], "atoms_Å": ["Ti 0.0000 -0.9445 1.1979", "Ti -1.8889 -0.9445 3.5937", "O 0.0000 -2.8334 0.7885", "O -1.8889 0.9445 4.0031", "O 0.0000 -0.9445 3.1843", "O -1.8889 -0.9445 1.6073"], "static_permittivity_in_r2SCAN_xx_yy_zz": [57.0, 57.0, 27.0], "supercells": {"small": {"atoms": 72, "nearest_image_Å": 9.6}, "main": {"atoms": 162, "nearest_image_Å": 12.8, "matrix": [[2, -1, 2], [1, -2, -2], [4, 1, 1]], "k_point": [0.23, -0.23, -0.208]}, "large": {"atoms": 324, "nearest_image_Å": 16.5}}}, "notes_on_the_results": {"notes_with_values_in_HSE06_unless_they_name_another_method": ["In HSE06 the host traps a hole by itself, 0.51 eV from the band's edge, so a further one that a defect holds no more than 0.05 eV deeper isn't counted."]}, "run_times": ["search of many r²SCAN relaxations, four at a time, in the small cell, 5 runs (71 atoms): 358 to 1,159 s each on 16 vCPUs (AMD EPYC).", "r²SCAN relaxation, in the main cell, 19 runs: 55 to 355 s each on 8 vCPUs (AMD EPYC).", "HSE06 band edges, in the primitive cell (6 atoms): 9 s on 32 vCPUs (AMD EPYC).", "r²SCAN band edges, in the primitive cell, 2 runs (6 atoms): 6 to 23 s each on 32 vCPUs (AMD EPYC).", "HSE06 relaxation, in the main cell, 14 runs: 6 to 35 s each on one H100.", "r²SCAN relaxation, in the large cell, 4 runs: 5 to 15 s each on one H100."]}